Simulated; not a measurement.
{"series": "Loss of X from WF5X as a radical, in the gas", "what_changes": "the ligand X", "about": "These values are gathered from the members' own records, and the series may have further members that aren't given here. A pair of members is compared in the methods that have both. The methods disagree on it if two put it in opposite orders, each by more than any stated margin, and it's otherwise too close to tell if one is within that margin. Signs are counted likewise. A percentage is null where the mean size is within the margin. Agreement between methods doesn't show that they're right.", "quantities": [{"quantity": "the reaction's enthalpy at 298 K, in kJ/mol", "methods_and_checks": ["Single points, in Gaussian bases, on PBE0-D3(BJ) structures, with shared vibrational and spin–orbit terms. CCSD(T) is in a triple-zeta basis, with MP2's correction to quadruple zeta. A member may never have been made. The check that follows covers only the members that are marked as within it. On 30 measured transition metals' bond enthalpies (nearly all to F, Cl or methyl, and none of them to Zr or Hf), ωB97M-V is off by a mean of 18 kJ/mol (4.8%), and passes the marks that were set beforehand."], "members": [{"member": "WHF5 (X = H)", "ωB97M-V": 195.1, "PBE0-D3(BJ)": 200.2, "r²SCAN-D4": 226.0, "ωB97M(2)": 203.4, "CCSD(T)": 202.2}, {"member": "WMeF5 (X = Me)", "note": "It's within the check.", "ωB97M-V": 190.1, "PBE0-D3(BJ)": 195.9, "r²SCAN-D4": 209.4, "ωB97M(2)": 203.1, "CCSD(T)": 196.4}, {"member": "WEtF5 (X = Et)", "note": "It's within the check.", "ωB97M-V": 183.2, "PBE0-D3(BJ)": 188.3, "r²SCAN-D4": 203.0, "ωB97M(2)": 199.5, "CCSD(T)": 194.8}, {"member": "W(nPr)F5 (X = nPr, propyl)", "note": "It's within the check.", "ωB97M-V": 184.6, "PBE0-D3(BJ)": 189.9, "r²SCAN-D4": 204.3, "ωB97M(2)": 201.5, "CCSD(T)": 196.8}, {"member": "W(iPr)F5 (X = iPr, isopropyl)", "note": "It's within the check.", "ωB97M-V": 174.7, "PBE0-D3(BJ)": 177.6, "r²SCAN-D4": 193.4, "ωB97M(2)": 193.2, "CCSD(T)": 189.5}, {"member": "W(iBu)F5 (X = iBu, isobutyl)", "note": "It's within the check.", "ωB97M-V": 183.6, "PBE0-D3(BJ)": 188.9, "r²SCAN-D4": 203.6, "ωB97M(2)": 200.0, "CCSD(T)": 194.8}, {"member": "W(tBu)F5 (X = tBu, tert-butyl)", "note": "It's within the check. ", "ωB97M-V": 162.2, "PBE0-D3(BJ)": 160.4, "r²SCAN-D4": 178.5, "ωB97M(2)": 183.6, "CCSD(T)": 181.0}, {"member": "W(CF3)F5 (X = CF3, trifluoromethyl)", "note": "It's within the check.", "ωB97M-V": 163.8, "PBE0-D3(BJ)": 160.7, "r²SCAN-D4": 189.4, "ωB97M(2)": 173.4, "CCSD(T)": 167.7}, {"member": "W(vinyl)F5 (X = vinyl, vinyl)", "ωB97M-V": 222.3, "PBE0-D3(BJ)": 230.8, "r²SCAN-D4": 247.4, "ωB97M(2)": 240.1, "CCSD(T)": 232.9}, {"member": "WPhF5 (X = Ph)", "ωB97M-V": 227.7, "PBE0-D3(BJ)": 236.4, "r²SCAN-D4": 252.3, "ωB97M(2)": 249.9, "CCSD(T)": 242.5}, {"member": "W(SiMe3)F5 (X = SiMe3, trimethylsilyl)", "ωB97M-V": 192.5, "PBE0-D3(BJ)": 187.8, "r²SCAN-D4": 200.7, "ωB97M(2)": 199.6, "CCSD(T)": 194.0}, {"member": "WF6 (X = F)", "note": "It's within the check. ωB97M-V is 6% from this reaction's measured enthalpy, which is 508 kJ/mol by the data of Hildenbrand, J. Chem. Phys. 62, 3074 (1975), abstract; McBride, Zehe and Gordon, NASA/TP-2002-211556, Table B1; Standard Thermodynamic Properties of Chemical Substances, CRC Handbook (2000). Either may be at fault.", "ωB97M-V": 477.9, "PBE0-D3(BJ)": 481.4, "r²SCAN-D4": 525.3, "ωB97M(2)": 490.4, "CCSD(T)": 492.6}, {"member": "WF5Cl (X = Cl)", "note": "It's within the check.", "ωB97M-V": 305.8, "PBE0-D3(BJ)": 322.5, "r²SCAN-D4": 359.0, "ωB97M(2)": 321.2, "CCSD(T)": 314.4}, {"member": "WF5Br (X = Br)", "note": "It's within the check.", "ωB97M-V": 223.9, "PBE0-D3(BJ)": 252.2, "r²SCAN-D4": 289.7, "ωB97M(2)": 253.0, "CCSD(T)": 247.6}, {"member": "WF5I (X = I)", "note": "It's within the check. ωB97M-V's reaction energy is 29 kJ/mol below CCSD(T)'s 206 (both electronic), so the main value is unsure.", "ωB97M-V": 137.2, "PBE0-D3(BJ)": 171.9, "r²SCAN-D4": 205.2, "ωB97M(2)": 172.7, "CCSD(T)": 166.6}, {"member": "WF5(NCO) (X = NCO, isocyanato)", "ωB97M-V": 341.2, "PBE0-D3(BJ)": 363.1, "r²SCAN-D4": 389.3, "ωB97M(2)": 364.9, "CCSD(T)": 358.5}, {"member": "WF5(NH2) (X = NH2, amido)", "ωB97M-V": 318.4, "PBE0-D3(BJ)": 326.3, "r²SCAN-D4": 347.3, "ωB97M(2)": 336.6, "CCSD(T)": 333.9}, {"member": "WF5(NHMe) (X = NHMe, methylamido)", "ωB97M-V": 303.5, "PBE0-D3(BJ)": 312.6, "r²SCAN-D4": 332.5, "ωB97M(2)": 327.6, "CCSD(T)": 328.3}, {"member": "WF5(NHtBu) (X = NHtBu, tert-butylamido)", "note": "ωB97M-V's reaction energy is 26 kJ/mol below CCSD(T)'s 350 (both electronic), so the main value is unsure.", "ωB97M-V": 303.4, "PBE0-D3(BJ)": 311.0, "r²SCAN-D4": 330.0, "ωB97M(2)": 328.7, "CCSD(T)": 329.8}, {"member": "WF5(NMe2) (X = NMe2, dimethylamido)", "note": "ωB97M-V's reaction energy is 31 kJ/mol below CCSD(T)'s 337 (both electronic), so the main value is unsure.", "ωB97M-V": 285.5, "PBE0-D3(BJ)": 293.6, "r²SCAN-D4": 315.4, "ωB97M(2)": 313.8, "CCSD(T)": 316.2}, {"member": "WF5(NEtMe) (X = NEtMe, ethylmethylamido)", "note": "ωB97M-V's reaction energy is 32 kJ/mol below CCSD(T)'s 339 (both electronic), so the main value is unsure.", "ωB97M-V": 285.3, "PBE0-D3(BJ)": 293.3, "r²SCAN-D4": 314.4, "ωB97M(2)": 314.6, "CCSD(T)": 317.7}, {"member": "WF5(NEt2) (X = NEt2, diethylamido)", "note": "ωB97M-V's reaction energy is 34 kJ/mol below CCSD(T)'s 342 (both electronic), so the main value is unsure.", "ωB97M-V": 286.1, "PBE0-D3(BJ)": 293.7, "r²SCAN-D4": 314.4, "ωB97M(2)": 316.6, "CCSD(T)": 320.3}, {"member": "WF5(NiPr2) (X = NiPr2, diisopropylamido)", "note": "ωB97M-V's reaction energy is 33 kJ/mol below CCSD(T)'s 331 (both electronic), so the main value is unsure. ", "ωB97M-V": 278.5, "PBE0-D3(BJ)": 284.1, "r²SCAN-D4": 304.2, "ωB97M(2)": 308.5, "CCSD(T)": 311.0}, {"member": "WF5(hmds) (X = hmds, bis(trimethylsilyl)amido)", "note": "ωB97M-V's reaction energy is 27 kJ/mol below CCSD(T)'s 386 (both electronic), so the main value is unsure.", "ωB97M-V": 340.5, "PBE0-D3(BJ)": 341.8, "r²SCAN-D4": 362.3, "ωB97M(2)": 367.9, "CCSD(T)": 367.5}, {"member": "WF5(OH) (X = OH, hydroxo)", "ωB97M-V": 388.7, "PBE0-D3(BJ)": 394.8, "r²SCAN-D4": 426.9, "ωB97M(2)": 405.0, "CCSD(T)": 405.1}, {"member": "WF5(OMe) (X = OMe, methoxo)", "note": "ωB97M-V's reaction energy is 31 kJ/mol below CCSD(T)'s 413 (both electronic), so the main value is unsure.", "ωB97M-V": 358.6, "PBE0-D3(BJ)": 364.4, "r²SCAN-D4": 392.4, "ωB97M(2)": 383.7, "CCSD(T)": 389.3}, {"member": "WF5(OEt) (X = OEt, ethoxo)", "note": "ωB97M-V's reaction energy is 33 kJ/mol below CCSD(T)'s 420 (both electronic), so the main value is unsure.", "ωB97M-V": 362.1, "PBE0-D3(BJ)": 367.8, "r²SCAN-D4": 395.2, "ωB97M(2)": 388.8, "CCSD(T)": 395.5}, {"member": "WF5(OiPr) (X = OiPr, isopropoxo)", "note": "ωB97M-V's reaction energy is 32 kJ/mol below CCSD(T)'s 426 (both electronic), so the main value is unsure.", "ωB97M-V": 373.4, "PBE0-D3(BJ)": 379.8, "r²SCAN-D4": 405.8, "ωB97M(2)": 399.7, "CCSD(T)": 405.3}, {"member": "WF5(OtBu) (X = OtBu, tert-butoxo)", "note": "ωB97M-V's reaction energy is 33 kJ/mol below CCSD(T)'s 432 (both electronic), so the main value is unsure.", "ωB97M-V": 379.0, "PBE0-D3(BJ)": 385.4, "r²SCAN-D4": 410.5, "ωB97M(2)": 405.9, "CCSD(T)": 412.2}, {"member": "WF5(OSiMe3) (X = OSiMe3, trimethylsiloxo)", "note": "ωB97M-V's reaction energy is 29 kJ/mol below CCSD(T)'s 484 (both electronic), so the main value is unsure.", "ωB97M-V": 436.8, "PBE0-D3(BJ)": 443.5, "r²SCAN-D4": 466.3, "ωB97M(2)": 460.7, "CCSD(T)": 466.2}, {"member": "WF5(SH) (X = SH, sulfanyl)", "ωB97M-V": 215.8, "PBE0-D3(BJ)": 235.1, "r²SCAN-D4": 264.5, "ωB97M(2)": 236.0, "CCSD(T)": 229.4}, {"member": "WF5(SMe) (X = SMe, methanethiolato)", "ωB97M-V": 208.1, "PBE0-D3(BJ)": 228.3, "r²SCAN-D4": 258.6, "ωB97M(2)": 232.2, "CCSD(T)": 228.1}], "agreement": {"margin": 4.0, "all methods": {"on_each_member's_sign": {"agree": 32, "disagree": 0}, "on_each_pair's_order": {"agree": 448, "disagree": 15, "too_close_to_tell": 33}}, "PBE0-D3(BJ) against ωB97M-V": {"on_each_member's_sign": {"agree": 32, "disagree": 0}, "on_each_pair's_order": {"agree": 470, "disagree": 3, "too_close_to_tell": 23}, "mean_difference": 8.56, "mean_absolute_difference_as_percent_of_the_mean_size": 3.4, "mean_absolute_difference_in_changes_between_members_as_percent_of_their_mean_size": 8.3}, "r²SCAN-D4 against ωB97M-V": {"on_each_member's_sign": {"agree": 32, "disagree": 0}, "on_each_pair's_order": {"agree": 462, "disagree": 9, "too_close_to_tell": 25}, "mean_difference": 32.1, "mean_absolute_difference_as_percent_of_the_mean_size": 11.8, "mean_absolute_difference_in_changes_between_members_as_percent_of_their_mean_size": 14.8}, "ωB97M(2) against ωB97M-V": {"on_each_member's_sign": {"agree": 32, "disagree": 0}, "on_each_pair's_order": {"agree": 467, "disagree": 0, "too_close_to_tell": 29}, "mean_difference": 21.4, "mean_absolute_difference_as_percent_of_the_mean_size": 7.9, "mean_absolute_difference_in_changes_between_members_as_percent_of_their_mean_size": 8.0}, "CCSD(T) against ωB97M-V": {"on_each_member's_sign": {"agree": 32, "disagree": 0}, "on_each_pair's_order": {"agree": 465, "disagree": 2, "too_close_to_tell": 29}, "mean_difference": 20.0, "mean_absolute_difference_as_percent_of_the_mean_size": 7.3, "mean_absolute_difference_in_changes_between_members_as_percent_of_their_mean_size": 11.4}}}, {"quantity": "the length of the bond that breaks, in Å", "methods_and_checks": ["Relaxed in PBE0-D3(BJ), in the DFT code. On 33 measured gas-phase bond lengths, PBE0-D3(BJ) is off by a mean of 0.009 Å (0.5%), and passes the marks that were set beforehand."], "members": [{"member": "WHF5 (X = H)", "PBE0-D3(BJ)": 1.683}, {"member": "WMeF5 (X = Me)", "PBE0-D3(BJ)": 2.106}, {"member": "WEtF5 (X = Et)", "PBE0-D3(BJ)": 2.104}, {"member": "W(nPr)F5 (X = nPr, propyl)", "PBE0-D3(BJ)": 2.103}, {"member": "W(iPr)F5 (X = iPr, isopropyl)", "PBE0-D3(BJ)": 2.126}, {"member": "W(iBu)F5 (X = iBu, isobutyl)", "PBE0-D3(BJ)": 2.106}, {"member": "W(tBu)F5 (X = tBu, tert-butyl)", "PBE0-D3(BJ)": 2.162}, {"member": "W(CF3)F5 (X = CF3, trifluoromethyl)", "PBE0-D3(BJ)": 2.218}, {"member": "W(vinyl)F5 (X = vinyl, vinyl)", "PBE0-D3(BJ)": 2.091}, {"member": "WPhF5 (X = Ph)", "PBE0-D3(BJ)": 2.102}, {"member": "W(SiMe3)F5 (X = SiMe3, trimethylsilyl)", "PBE0-D3(BJ)": 2.615}, {"member": "WF6 (X = F)", "PBE0-D3(BJ)": 1.831}, {"member": "WF5Cl (X = Cl)", "PBE0-D3(BJ)": 2.257}, {"member": "WF5Br (X = Br)", "PBE0-D3(BJ)": 2.411}, {"member": "WF5I (X = I)", "PBE0-D3(BJ)": 2.632}, {"member": "WF5(NCO) (X = NCO, isocyanato)", "PBE0-D3(BJ)": 1.921}, {"member": "WF5(NH2) (X = NH2, amido)", "PBE0-D3(BJ)": 1.93}, {"member": "WF5(NHMe) (X = NHMe, methylamido)", "PBE0-D3(BJ)": 1.924}, {"member": "WF5(NHtBu) (X = NHtBu, tert-butylamido)", "PBE0-D3(BJ)": 1.923}, {"member": "WF5(NMe2) (X = NMe2, dimethylamido)", "PBE0-D3(BJ)": 1.92}, {"member": "WF5(NEtMe) (X = NEtMe, ethylmethylamido)", "PBE0-D3(BJ)": 1.917}, {"member": "WF5(NEt2) (X = NEt2, diethylamido)", "PBE0-D3(BJ)": 1.915}, {"member": "WF5(NiPr2) (X = NiPr2, diisopropylamido)", "PBE0-D3(BJ)": 1.92}, {"member": "WF5(hmds) (X = hmds, bis(trimethylsilyl)amido)", "PBE0-D3(BJ)": 1.9}, {"member": "WF5(OH) (X = OH, hydroxo)", "PBE0-D3(BJ)": 1.835}, {"member": "WF5(OMe) (X = OMe, methoxo)", "PBE0-D3(BJ)": 1.81}, {"member": "WF5(OEt) (X = OEt, ethoxo)", "PBE0-D3(BJ)": 1.807}, {"member": "WF5(OiPr) (X = OiPr, isopropoxo)", "PBE0-D3(BJ)": 1.802}, {"member": "WF5(OtBu) (X = OtBu, tert-butoxo)", "PBE0-D3(BJ)": 1.795}, {"member": "WF5(OSiMe3) (X = OSiMe3, trimethylsiloxo)", "PBE0-D3(BJ)": 1.807}, {"member": "WF5(SH) (X = SH, sulfanyl)", "PBE0-D3(BJ)": 2.353}, {"member": "WF5(SMe) (X = SMe, methanethiolato)", "PBE0-D3(BJ)": 2.328}]}]}